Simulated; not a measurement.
{"formula": "NaBi", "space_group": "P4/mmm", "property": "thermal expansion", "method": {"name": "harmonic phonons by finite displacements in r²SCAN+rVV10", "program": "Our DFT code for the forces and phonopy 4.13 for the interpolation, with our own scripts for the force constants and sums", "known_error": "In our tests of r²SCAN, 11 of 136 crystals with a measured structure had an imaginary mode, and in 7 crystals whose lowest mode was at 20i to 73i cm⁻¹, VASP's lay within 9 cm⁻¹ of it."}, "notes": ["The electrons are smeared by 0.15 eV, which weakens any anomaly that comes from the Fermi surface.", "In a metal an imaginary mode can depend on the functional: in our test on a compound without moments, one of about 70i cm⁻¹ in r²SCAN was a real 75 in PBEsol.", "The k-points can move a metal's low modes far: in our tests a denser mesh raised one by half in one metal, and made a large imaginary one real in another.", "Wavevectors q are in the reciprocal axes of the conventional cell.", "The vibrations are calculated without spin–orbit coupling, which can shift them with such heavy atoms."], "caution": "The crystal's structure or ground state is in some doubt; see the notes after the results.", "values": {"mean_linear_expansion_at_300_K_1e-6_per_K": null}, "structure": {"cell": {"a": 3.388, "c": 4.833}, "sites": [["Na", "1a", 0, 0, 0], ["Bi", "1d", 0.5, 0.5, 0.5]], "relaxed_in": "r²SCAN+rVV10", "starting_structure": "a calculated one from the Materials Project"}, "ground_state": {"method": "r²SCAN+rVV10", "program": "our DFT code", "energy_above_hull_meV_per_atom": 0, "magnetic_order": "none"}, "notes_on_the_results": {"notes": ["No expansion was calculated, since the quasi-harmonic approximation needs every phonon to be real.", "There are imaginary modes at 1 of the 10 wavevectors that were calculated. The lowest calculated mode is 22i cm⁻¹ at q = (1/2, 1/4, 1/4). It has 98% of its kinetic energy on Bi, and moves the atoms mostly perpendicular to c. Bi moves furthest. So the crystal, as calculated, would probably distort at 0 K, unless zero-point motion prevents it. Heat can make such a structure stable, which harmonic phonons can't show.", "The remaining notes are on the crystal's structure and ground state.", "Learned potentials relaxed some other structures of this formula and put them higher, and DFT didn't calculate them, so one may still be lower."]}, "run_times": {"this_property": ["Our DFT code, r²SCAN+rVV10 single point, 2 runs (2 atoms): 10 s (4,000 k-points) and 19 s (9,600 k-points) on 4 vCPUs (Intel Xeon).", "Our DFT code, r²SCAN+rVV10 single point, 18 runs: from 15 s (4 atoms, 2,000 k-points) to 2.2 min (8 atoms, 2,400 k-points) on 16 vCPUs, summing to 12 min.", "phonopy, phonon spectrum and thermal properties from given force constants (2 atoms): 2 s on 4 vCPUs (AMD EPYC).", "phonopy, phonon density of states from given force constants (2 atoms): 2 s on 4 vCPUs (AMD EPYC).", "Together these used 3.3 vCPU-hours."]}}